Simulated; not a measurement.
{"formula": "Y4FeIn", "space_group": "C2/c", "property": "orbital make-up of the electronic states", "method": {"name": "r²SCAN, with Löwdin's projections of the states", "program": "our DFT code", "known_error": "In our tests on 61 crystals, our DFT code and VASP agreed within 0.05 eV on a centre and 1 point on a share nine times in ten, but another choice of orbitals often changes a share by 10 to 60% of itself, and typically moves a centre by 0.1 eV, or by 0.3 for an early metal's d and 0.7 for a metal's p."}, "notes": ["Our DFT code projects the states on free atoms' orbitals, made orthogonal by Löwdin's method, and our own script averages over energy, so counts and shares are approximate.", "A shell's centre is the mean energy of the middle 80% of its filled states, over all its element's atoms, and its marks are the means around their 10% and 90% points. Its count includes its share of the bonds, so a formally empty shell has one too.", "Energies are from the Fermi level, and states are counted down to −12 eV, or −17 for Y 4d, In 5s and In 5p. A shell may have gaps between its marks, so its centre is a mean and needn't be a level. Weight in a distant band can pull a mark far out, and the centre too.", "Densities of states are of both spins, and are converged to about 5%, except beside narrow peaks and in dips. Those at the Fermi level are averaged over about 0.1 eV, so beside a steep edge they take in its tail.", "The rest of the states lies in shells that aren't named, such as most elements' outer s, or in no orbital, as between the atoms. Most metals' empty p shells aren't projected on, so their neighbours' counts and shares take in part of that weight.", "The d shell of Y is wide enough to take in part of the neighbours' states, so its weight in the filled states and at the Fermi level can be too high.", "These states are calculated without spin–orbit coupling, which would split In 5p.", "The remaining notes are on the crystal's structure and ground state.", "r²SCAN puts the magnetic metals Cr, Fe and Co too low in energy beside many of their compounds, so one that has been made can seem unstable, most of all where that element is among its competing phases.", "r²SCAN can give a metal moments that are too large, or that the real one lacks, and can choose the wrong order."], "structure": {"cell": {"a": 8.787, "b": 13.256, "c": 6.054, "beta": 108.88}, "sites": [["Y", "8f", 0.1078, 0.1716, 0.0533], ["Y", "8f", 0.2166, 0.4255, 0.3753], ["Fe", "4e", 0, 0.0005, 0.25], ["In", "4e", 0, 0.6268, 0.25]], "relaxed_in": "r²SCAN", "starting_structure": "a calculated one from the Alexandria database"}, "values": {"filled_shells": {"Y 4d": {"electrons_per_atom": 2.1, "centre_eV": -1.34, "lower_mark_eV": -3.5, "upper_mark_eV": -0.3}, "Fe 3d": {"electrons_per_atom": 6.7, "centre_eV": -2.37, "lower_mark_eV": -3.1, "upper_mark_eV": -0.6}, "In 5s": {"electrons_per_atom": 1.2, "centre_eV": -5.64, "lower_mark_eV": -6.3, "upper_mark_eV": -3.5}, "In 5p": {"electrons_per_atom": 2.6, "centre_eV": -1.57, "lower_mark_eV": -3.1, "upper_mark_eV": -0.5}}, "states_at_the_fermi_level_per_eV_per_atom": 0.74, "mean_states_per_eV_per_atom_in_ranges_from_the_fermi_level": {"−1.5 to 0 eV": 1.01, "−0.3 to 0 eV": 0.77, "0 to 0.3 eV": 0.86, "0 to 1.5 eV": 1.12}, "shares_at_the_fermi_level_percent": {"Y 4d": 64, "Fe 3d": 14, "In 5p": 9, "the rest": 13}, "states_at_the_fermi_level_per_eV_per_atom_of_its_element": {"Y 4d": 0.71, "Fe 3d": 0.61, "In 5s": 0.017, "In 5p": 0.42}}, "ground_state": {"method": "r²SCAN", "program": "our DFT code", "energy_above_hull_meV_per_atom": 95, "magnetic_order": "antiferromagnetic"}, "notes_on_the_results": {"notes": ["Within 1.5 eV of the Fermi level the density of states, per eV and atom and averaged over about 0.1 eV, is highest (1.50) at −0.55 eV. It stays above half of that from −1.83 to −0.12 eV, which reaches beyond those 1.5 eV. Within 1.5 eV of the Fermi level it is lowest (0.70) at −0.05 eV."]}, "run_times": {"this_property": ["Our DFT code, r²SCAN single point with density of states (24 atoms, 90 k-points, 480-point k-mesh for the density of states, spin-polarised): 3.1 min on 16 vCPUs (AMD EPYC)."]}}